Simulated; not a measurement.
{"formula": "ZrTi2In4", "space_group": "I4/mmm", "property": "magnetic ground state among collinear orders", "method": {"name": "r²SCAN", "program": "dft", "known_error": "On metals with no moment on V to Ni or in an f shell in our tests, it told rightly whether a magnet has a net moment or is an antiferromagnet in 4 of 7, gave moments to 7 of 18 that have no magnetic order, and made weak magnets' moments several times too large. Its competing phases and elements may have used any of our builds. Put on one zero, their energies agreed within 0.13 meV per atom in nine of ten, but about one magnetic run in fifty ended in another state."}, "notes": ["The moments are spins alone, and a site's is that within a sphere whose radius is about 0.4 of its atom's shortest bond."], "caution": "Some of these results are doubtful; see the notes after them.", "values": {"magnetic_order": "ferromagnetic", "kind_of_order_is_decided_in_this_method": false, "net_moment_μB_per_formula_unit": 1.42, "magnetisation_T": 0.11, "site_moments_μB": {"Zr": -0.17, "Ti": 0.71}, "spin_polarisation_at_fermi_level_percent": -20, "list_of_orders": [{"order": "parallel spins", "energy_meV_per_magnetic_atom": 0}, {"order": "spins opposed in half of the Ti–Ti pairs at 2.89 Å and half at 5.02 Å (0.3 μB on Ti)", "energy_meV_per_magnetic_atom": 5.5}, {"order": "spins opposed in none of the Ti–Ti pairs at 2.89 Å and all at 5.02 Å (0.3 μB on Ti)", "energy_meV_per_magnetic_atom": 6.5}, {"order": "no moments", "energy_meV_per_magnetic_atom": 7.4}]}, "structure": {"cell": {"a": 7.105, "c": 5.779}, "sites": [["Zr", "2a", 0, 0, 0], ["Ti", "4d", 0, 0.5, 0.25], ["In", "8h", 0.2979, 0.2979, 0]], "relaxed_in": "r²SCAN", "starting_structure": "a calculated one from the Alexandria database"}, "ground_state": {"method": "r²SCAN", "program": "dft", "energy_above_hull_meV_per_atom": 70}, "notes_on_the_results": {"notes": ["By their coarse meshes of k-points, the list's energies can be several meV off.", "The polarisation is averaged over about 0.1 eV, and is negative since it favours the minority spin.", "The magnetic order is undecided, since the lowest states are too close to rank with confidence. One of them has opposed spins and no net moment, and the values are for another. DFT often gives a metal weak moments that the real one lacks, so this one's may not be real.", "This is the lowest state found from 12 collinear starts. The list's distances and energies, per Ti, are from rougher runs with fewer k-points, on the structure relaxed from parallel spins. With the two compared states relaxed and with the full k-points, the best other state (spins opposed in none of the pairs at 2.89 Å and all at 5.02 Å) lies 2.2 meV per Ti higher. The list leaves out further states, from +7.8 up."]}}